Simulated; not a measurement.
{"material": "amorphous SiO₂/largely crystalline HfO₂ with an oxide layer of Gd, at 3.6×10¹⁴ cations/cm²", "family": "thinner and thicker dipole layers between amorphous silica and largely crystalline hafnia", "design": {"dopant": "Gd", "codopant": null, "share": 50, "cations": 4}, "added_cations_1e14_per_cm2": {"Gd": 3.63}, "method": "Learned potentials made this structure. NEP89 quenched the two films, and PET-MAD relaxed them, and then, with every mass set to 25 u, melted the middle of the stack at 5000 K, held it at 3200 K for 4.5 ps, cooled it to 1400 K in 9 ps and then to 100 K, and relaxed it. r²SCAN in VASP at 420 eV (PAW, Γ point, dipole correction) then relaxed it for up to 12 steps, towards 0.12 eV/Å. Atoms tagged 0 stayed where the potentials put them, and those tagged 2 moved as one body. A threshold shift is the vacuum step of a blank, which is the same stack with a layer of HfO₂, less this stack's. The learned potential is poor for open 4f shells, so it melted Y in place of Gd, and only the DFT relaxation tells the two apart. There Gd is trivalent, with its 4f electrons held in the core, so their levels are left out of the gap. Our DFT code has no PAW file of Eu, Gd or Yb with 4f in the core, so VASP calculated these cells. The undoped ones are our DFT code's. The blank's layer has as many cations as this one. What HSE06 adds to the blank is taken from a blank with eight. No cell was tested for whether bonds still join the silica to the hafnia.", "check_against_measurements": "At this dose the method failed its check. With La, Al and Y, mean shifts from the blank were 0.165 V off, where predicting no shift gives 0.166, though the three came out in the measured order. From the stack with no layer, which wasn't the check's zero, they were 0.05 V off. The measured values were interpolated or scaled from other doses, and the other elements and quantities are unchecked at this one. Measured with Gd alone, in other stacks: about −0.35 V from a cap of unknown dose, though +0.11 V without the gate's silicon overlayer (Caraveo-Frescas et al., Applied Physics Letters, 2012).", "limits": "There is no silicon channel, gate metal or fixed charge, and the layer was put at the interface by hand. The potentials have no explicit long-range electrostatics. PET-MAD's energies favour large dipoles more than r²SCAN's do, so it probably exaggerates differences between layers. The slab's free faces can set its gap. The melt's height is fixed by an assumed volume for each oxide, which the added thickness mostly repeats.", "note": "This is one small glass. Its step scatters from glass to glass by 0.6 to 1.2 V, depending on the layer, so only the mean of many is a prediction. A state's shares are of its weight inside VASP's PAW spheres, and another division would give other shares.", "zero_of_the_shifts": "The blank only adds HfO₂ to HfO₂, which should shift nothing, yet its vacuum step lies 0.21 ± 0.05 V from that of the stack with no layer, for an unknown cause. So the zero of these shifts is unsure by about that much, and those from the blank were mostly more negative than the measured ones.", "threshold_shift_of_all_cells_V": {"mean": -0.266, "standard_error": 0.08, "cells": 127, "mean_from_the_stack_with_no_layer": -0.051}, "r2SCAN": {"vacuum_step_hafnia_less_silica_eV": -2.139, "slab_gap_eV": 3.812, "highest_filled_state_shares": {"O": 0.89, "Si": 0.0, "Hf": 0.08, "Gd": 0.03}, "lowest_empty_state_shares": {"O": 0.15, "Si": 0.0, "Hf": 0.85, "Gd": 0.0}, "threshold_shift_V": 0.432, "largest_force_left_eV_per_angstrom": 0.222, "dopants": {"Gd": {"effective_coordination_number": 5.65, "oxygen_bond_angstrom": 2.291, "share_of_its_oxygens_on_Si": 0.42, "share_of_its_oxygens_on_Hf": 0.74}}, "Si_O_Si_bridges": 43, "oxygens_on_one_Si": 10, "O_O_bonds": 0}, "structure_from_the_learned_potentials": {"cell_angstrom": [10.5, 10.5, 28.0], "elements": "O O O O O Si Si O Si Si Si Si O O O O O O Si O O O Si O Si Si O Si Si O O O O O O Si O O O O Si O O O O Si Si Si O O O Si Si Si O O O O O O O Si O O O Si O O Si Si O O Hf Hf O Hf Hf O Hf O O O O O Hf O O O O Hf O O Hf Hf Hf Hf Hf O Hf O O Hf Hf O O O O O O O O Hf O O Hf O Hf O O O O O Hf O O Hf O O O O O Hf O O O O Hf O Hf O O O Hf O O Gd O O O Gd O Gd O Gd", "tags": "1110001010101101001111000100110001011100111010110101001111011100011100002121211222111211111221211111222121112222222222212111111221222111211212221111111111", "positions_angstrom": [[7.897, 8.997, 12.062], [1.536, 7.632, 10.158], [10.224, 7.688, 13.658], [3.056, 2.138, 5.47], [9.836, 2.84, 7.762], [6.588, 8.017, 8.719], [9.678, 6.422, 12.8], [6.633, 6.939, 7.515], [2.915, 8.22, 9.561], [5.746, 5.693, 7.027], [5.451, 3.405, 11.654], [9.728, 3.36, 6.208], [10.023, 9.508, 10.236], [9.194, 9.979, 14.759], [7.892, 8.933, 8.565], [3.35, 0.82, 13.807], [4.562, 0.267, 6.637], [6.863, 2.815, 7.703], [7.123, 7.606, 11.776], [9.968, 8.013, 16.34], [9.124, 10.014, 19.062], [6.734, 7.384, 10.204], [1.737, 2.535, 6.303], [1.404, 1.349, 7.38], [3.181, 6.99, 6.883], [0.952, 6.11, 10.208], [0.522, 5.616, 8.712], [4.098, 9.515, 7.504], [0.225, 0.263, 11.008], [5.041, 10.032, 12.349], [2.936, 9.624, 8.655], [5.341, 8.984, 8.393], [10.031, 4.957, 6.333], [1.584, 10.481, 11.848], [1.696, 6.51, 6.482], [2.109, 1.2, 12.797], [3.966, 8.32, 10.751], [3.378, 8.169, 13.36], [3.284, 7.019, 8.517], [5.412, 4.876, 8.388], [5.034, 0.741, 13.41], [0.492, 1.465, 9.916], [5.462, 2.902, 10.088], [1.871, 3.975, 7.072], [4.139, 4.373, 11.94], [6.883, 3.196, 6.108], [2.558, 3.998, 11.902], [10.259, 8.774, 14.904], [3.531, 8.483, 6.381], [2.386, 5.865, 15.446], [0.426, 2.668, 5.348], [4.459, 8.502, 12.272], [5.512, 3.273, 8.503], [0.095, 1.511, 8.335], [10.296, 6.266, 11.316], [8.075, 6.488, 12.455], [1.911, 4.913, 10.752], [1.923, 4.185, 13.384], [6.562, 4.777, 5.978], [5.657, 0.492, 14.902], [9.6, 0.67, 12.11], [8.724, 10.018, 9.348], [9.449, 0.382, 8.237], [4.343, 6.039, 6.303], [8.344, 2.953, 5.5], [8.071, 0.11, 11.947], [7.748, 0.375, 10.354], [5.729, 7.527, 12.564], [0.892, 5.282, 7.173], [4.426, 1.811, 6.261], [4.299, 2.592, 7.684], [5.72, 2.302, 5.413], [7.248, 1.92, 22.222], [0.055, 1.35, 18.846], [1.995, 0.776, 22.642], [8.721, 6.262, 16.928], [3.747, 1.927, 22.222], [3.611, 9.771, 16.823], [7.831, 0.862, 15.115], [1.992, 6.03, 22.65], [0.244, 3.18, 20.643], [8.995, 8.47, 22.591], [4.259, 7.157, 17.238], [10.319, 5.087, 16.854], [5.334, 0.558, 17.043], [5.5, 0.776, 22.645], [1.001, 1.651, 13.907], [3.904, 1.988, 16.517], [5.347, 1.769, 18.689], [7.397, 8.799, 18.442], [9.02, 2.486, 18.603], [0.242, 5.705, 20.835], [3.743, 7.18, 22.22], [0.174, 8.714, 18.222], [8.996, 9.838, 21.113], [3.597, 2.993, 18.497], [5.549, 5.557, 17.191], [5.478, 4.376, 18.945], [7.102, 2.948, 18.388], [1.287, 9.317, 15.098], [8.993, 6.028, 22.652], [0.244, 1.923, 22.223], [5.496, 9.841, 21.117], [9.784, 5.002, 13.589], [5.495, 6.032, 22.649], [3.691, 4.503, 17.148], [8.863, 2.649, 14.792], [1.911, 9.643, 19.063], [7.247, 0.455, 20.824], [5.494, 3.218, 22.597], [8.996, 3.215, 22.605], [1.994, 9.844, 21.113], [1.992, 8.471, 22.585], [0.244, 8.431, 20.632], [7.246, 7.177, 22.222], [0.244, 0.458, 20.827], [8.994, 4.587, 21.13], [7.254, 3.178, 20.643], [5.491, 8.472, 22.591], [7.987, 6.339, 15.188], [3.746, 8.432, 20.633], [1.925, 1.856, 18.408], [0.24, 3.446, 14.512], [2.11, 4.472, 19.054], [5.54, 4.829, 15.307], [3.564, 8.542, 18.479], [0.23, 0.14, 17.265], [7.25, 8.427, 20.635], [3.744, 5.704, 20.836], [1.515, 3.233, 15.989], [3.748, 0.458, 20.829], [5.495, 4.592, 21.127], [1.997, 3.218, 22.597], [6.813, 7.122, 17.63], [9.096, 7.504, 18.613], [6.879, 1.997, 16.621], [0.243, 7.179, 22.219], [7.494, 4.638, 17.399], [1.703, 5.386, 17.284], [8.994, 0.771, 22.643], [1.749, 7.37, 17.897], [7.247, 5.704, 20.836], [1.992, 4.591, 21.126], [3.747, 3.18, 20.64], [5.11, 2.216, 12.752], [2.971, 7.907, 15.349], [7.165, 9.996, 16.849], [2.446, 2.374, 11.718], [5.428, 9.504, 18.868], [3.559, 3.935, 15.027], [7.249, 0.84, 13.116], [1.978, 0.861, 16.092], [6.768, 4.106, 12.148], [7.468, 4.592, 14.111]]}, "structure_after_r2SCAN": {"cell_angstrom": [10.5, 10.5, 28.0], "elements": "O O O O O Si Si O Si Si Si Si O O O O O O Si O O O Si O Si Si O Si Si O O O O O O Si O O O O Si O O O O Si Si Si O O O Si Si Si O O O O O O O Si O O O Si O O Si Si O O Hf Hf O Hf Hf O Hf O O O O O Hf O O O O Hf O O Hf Hf Hf Hf Hf O Hf O O Hf Hf O O O O O O O O Hf O O Hf O Hf O O O O O Hf O O Hf O O O O O Hf O O O O Hf O Hf O O O Hf O O Gd O O O Gd O Gd O Gd", "tags": "1110001010101101001111000100110001011100111010110101001111011100011100002121211222111211111221211111222121112222222222212111111221222111211212221111111111", "positions_angstrom": [[7.815, 9.091, 12.048], [1.503, 7.675, 10.131], [10.133, 7.754, 13.58], [3.056, 2.138, 5.47], [9.836, 2.84, 7.762], [6.588, 8.017, 8.719], [9.581, 6.487, 12.726], [6.633, 6.939, 7.515], [2.896, 8.225, 9.542], [5.746, 5.693, 7.027], [5.342, 3.474, 11.631], [9.728, 3.36, 6.208], [9.969, 9.548, 10.276], [9.071, 10.046, 14.668], [7.892, 8.933, 8.565], [3.256, 0.936, 13.824], [4.562, 0.267, 6.637], [6.863, 2.815, 7.703], [7.039, 7.697, 11.78], [9.835, 8.067, 16.228], [8.994, 10.015, 18.951], [6.675, 7.422, 10.218], [1.737, 2.535, 6.303], [1.404, 1.349, 7.38], [3.181, 6.99, 6.883], [0.889, 6.168, 10.19], [0.522, 5.616, 8.712], [4.098, 9.515, 7.504], [0.164, 0.32, 11.026], [4.907, 10.158, 12.285], [2.936, 9.624, 8.655], [5.341, 8.984, 8.393], [10.031, 4.957, 6.333], [1.479, 10.551, 11.934], [1.696, 6.51, 6.482], [1.97, 1.302, 12.856], [3.958, 8.329, 10.717], [3.25, 8.281, 13.274], [3.284, 7.019, 8.517], [5.412, 4.876, 8.388], [4.921, 0.826, 13.392], [0.49, 1.482, 9.913], [5.36, 2.91, 10.091], [1.871, 3.975, 7.072], [4.025, 4.42, 11.981], [6.883, 3.196, 6.108], [2.433, 4.068, 11.934], [10.146, 8.851, 14.808], [3.531, 8.483, 6.381], [2.392, 5.894, 15.344], [0.426, 2.668, 5.348], [4.38, 8.603, 12.236], [5.512, 3.273, 8.503], [0.095, 1.511, 8.335], [10.19, 6.355, 11.241], [7.982, 6.56, 12.419], [1.827, 4.986, 10.782], [1.782, 4.27, 13.4], [6.562, 4.777, 5.978], [5.57, 0.509, 14.856], [9.511, 0.784, 12.075], [8.694, 10.042, 9.343], [9.449, 0.382, 8.237], [4.343, 6.039, 6.303], [8.344, 2.953, 5.5], [7.992, 0.204, 11.91], [7.687, 0.423, 10.305], [5.66, 7.667, 12.599], [0.892, 5.282, 7.173], [4.426, 1.811, 6.261], [4.299, 2.592, 7.684], [5.72, 2.302, 5.413], [7.108, 1.94, 22.089], [-0.069, 1.377, 18.747], [1.855, 0.796, 22.508], [8.638, 6.308, 16.752], [3.607, 1.947, 22.088], [3.522, 9.824, 16.758], [7.742, 0.941, 15.055], [1.852, 6.05, 22.516], [0.105, 3.2, 20.51], [8.855, 8.49, 22.458], [4.169, 7.189, 17.212], [10.24, 5.101, 16.332], [5.243, 0.6, 16.983], [5.36, 0.796, 22.512], [0.906, 1.787, 13.987], [3.837, 2.038, 16.476], [5.248, 1.815, 18.615], [7.284, 8.819, 18.325], [8.895, 2.514, 18.494], [0.102, 5.725, 20.702], [3.603, 7.2, 22.086], [0.056, 8.726, 18.098], [8.856, 9.858, 20.98], [3.478, 3.03, 18.377], [5.467, 5.615, 17.105], [5.374, 4.419, 18.842], [6.989, 3.001, 18.277], [1.17, 9.389, 15.026], [8.853, 6.048, 22.519], [0.104, 1.943, 22.089], [5.356, 9.861, 20.983], [9.688, 5.056, 13.491], [5.355, 6.052, 22.516], [3.62, 4.563, 17.064], [8.797, 2.718, 14.79], [1.767, 9.646, 18.944], [7.108, 0.475, 20.691], [5.354, 3.238, 22.463], [8.856, 3.235, 22.472], [1.854, 9.864, 20.98], [1.852, 8.491, 22.452], [0.104, 8.451, 20.499], [7.106, 7.197, 22.088], [0.104, 0.478, 20.694], [8.855, 4.607, 20.997], [7.114, 3.198, 20.51], [5.351, 8.492, 22.458], [7.849, 6.41, 15.068], [3.606, 8.452, 20.5], [1.818, 1.863, 18.366], [0.12, 3.656, 14.623], [1.957, 4.504, 18.91], [5.485, 4.885, 15.254], [3.435, 8.581, 18.375], [0.082, 0.177, 17.186], [7.11, 8.447, 20.502], [3.604, 5.724, 20.703], [1.521, 3.339, 16.028], [3.608, 0.478, 20.696], [5.355, 4.612, 20.994], [1.857, 3.238, 22.464], [6.728, 7.202, 17.415], [8.987, 7.5, 18.477], [6.75, 2.076, 16.526], [0.103, 7.199, 22.086], [7.442, 4.716, 17.356], [1.621, 5.352, 17.097], [8.854, 0.791, 22.51], [1.614, 7.383, 17.712], [7.107, 5.724, 20.702], [1.852, 4.611, 20.992], [3.607, 3.2, 20.506], [5.048, 2.34, 12.819], [2.87, 7.966, 15.275], [7.083, 10.09, 16.799], [2.329, 2.447, 11.754], [5.313, 9.526, 18.765], [3.545, 3.9, 14.915], [7.164, 0.951, 13.07], [1.867, 0.933, 16.047], [6.663, 4.228, 12.022], [7.385, 4.591, 14.014]]}, "run_times": ["melt and quench of 2 cells with the learned potential PET-MAD, 64 runs (154 atoms): 1,945 to 4,539 s each on 4 vCPUs (AMD EPYC, Intel Xeon).", "r²SCAN relaxation in VASP, 128 runs (154 atoms): 628 to 22,147 s each on 16 vCPUs (AMD EPYC, Intel Xeon).", "HSE06 single point in VASP, 4 runs (154 atoms): 990 to 1,889 s each on 16 vCPUs (AMD EPYC)."]}